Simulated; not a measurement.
{"formula": "ZnRe2O8", "space_group": "P-3m1", "property": "band gap", "method": {"name": "HSE06, without phonons or spin–orbit coupling, but for the values that name the coupling", "program": "dft"}, "notes": ["HSE06's band edges were sought on its k-mesh, at points where the ground state's bands lie at or near their edges, and where its own levels pointed to a narrower gap. So a place that symmetry doesn't fix is usually taken from those bands, and is only rough.", "The change that spin–orbit coupling makes to the gap is from HSE06 made self-consistent with it.", "Coordinates of k are in the reciprocal axes of the conventional cell."], "values": {"band_gap_eV": 5.58, "gap_type": "indirect", "valence_top_at": "Γ", "conduction_bottom_at": "near k = (0.42, 0, 0.43)", "least_direct_gap_eV": 5.65, "least_direct_gap_at": "L", "band_gap_with_spin_orbit_eV": 5.55, "least_direct_gap_with_spin_orbit_eV": 5.62}, "structure": {"cell": {"a": 5.714, "c": 6.002}, "sites": [["Zn", "1a", 0, 0, 0], ["Re", "2d", "1/3", "2/3", 0.2905], ["O", "2d", "1/3", "2/3", 0.5757], ["O", "6i", 0.1682, 0.8318, 0.1962]], "relaxed_in": "r²SCAN+rVV10", "starting_structure": "a calculated one from the Materials Project"}, "ground_state": {"method": "r²SCAN+rVV10", "program": "dft", "energy_above_hull_meV_per_atom": 0, "band_gap_eV": 4.45, "band_gap_with_spin_orbit_eV": 4.4, "magnetic_order": "none"}, "notes_on_the_results": {"notes": ["The remaining notes are on the crystal's structure and ground state.", "The crystal's relaxation began in space group P-3 with 11 atoms in the primitive cell, and ended within 0.03 Å of the higher symmetry of space group P-3m1."], "on_the_method": {"known_error": "In our tests on 35 oxides of early transition metals to which it gave over 4 eV, HSE06's gap was always wider than the measured one, mostly an edge of absorption, by 1.0 eV on average."}}, "run_times": {"this_property": ["HSE06 single point with band energies, 2 runs (11 atoms): 9 s (3×3×3 k-mesh, bands at 2 k-points) and 12 s (36 k-points, bands at 4 k-points) on 16 vCPUs (AMD EPYC).", "HSE06+SOC single point with band energies (11 atoms, 3×3×3 k-mesh, bands at 2 k-points): 43 s on 16 vCPUs (AMD EPYC).", "Together these used 17 vCPU-minutes."]}}